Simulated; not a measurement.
{"formula": "WFePd4", "space_group": "P4/mmm", "property": "magnetic ground state among collinear orders", "method": {"name": "r²SCAN", "program": "dft", "known_error": "On metals of V to Ni other than oxides and halides in our tests, it told rightly whether a magnet has a net moment or is an antiferromagnet in 82 of 96, made strong magnets' net moments 14% too large on average, and gave moments to 13 of 22 that have no magnetic order. Its competing phases and elements may have used any of our builds. Put on one zero, their energies agreed within 0.13 meV per atom in nine of ten, but about one magnetic run in fifty ended in another state."}, "notes": ["The moments are spins alone, and a site's is that within a sphere whose radius is about 0.4 of its atom's shortest bond.", "A label such as Pd1 counts that element's sites, in the structure's order.", "The values with spin–orbit coupling rest on a further run, with no atom moved and the spins started along c. All the others leave it out.", "r²SCAN puts the magnetic metals Cr, Fe and Co too low in energy beside many of their compounds, so one that has been made can seem unstable, most of all where that element is among its competing phases.", "Plain r²SCAN's moments in the antiferromagnetic metals that we tested were about right where the measured ones are large, but 1 to 2 μB too high where those are about 2 μB or less. Plain r²SCAN also gives moments, small or large, to many metals that have no magnetic order."], "caution": "Some of these results are doubtful; see the notes after them.", "values": {"magnetic_order": "antiferromagnetic", "kind_of_order_is_decided_in_this_method": false, "net_moment_μB_per_formula_unit": 0.0, "site_moments_μB": {"Fe": [3.36, -3.36], "Pd1": [0.31, -0.31], "Pd2": [0.05, -0.05]}, "with_spin_orbit": {"sizes_of_spin_moments_μB": {"Fe": 3.36, "Pd": {"from": 0.05, "to": 0.31}}}, "without_it_on_the_same_k_points": {"sizes_of_spin_moments_μB": {"Fe": 3.36, "Pd": {"from": 0.05, "to": 0.31}}}, "list_of_orders": [{"order": "spins opposed in none of the Fe–Fe pairs at 2.75 Å and half at 11.56 Å", "energy_meV_per_magnetic_atom": -5.2}, {"order": "the ground state's order (spins opposed in none of the Fe–Fe pairs at 2.75 Å and all at 11.56 Å)", "energy_meV_per_magnetic_atom": -0.2}, {"order": "parallel spins", "energy_meV_per_magnetic_atom": 0}, {"order": "spins opposed in 1/4 of the Fe–Fe pairs at 2.75 Å and all at 11.56 Å", "energy_meV_per_magnetic_atom": 78}, {"order": "spins opposed in all of the Fe–Fe pairs at 2.75 Å and none at 11.56 Å", "energy_meV_per_magnetic_atom": 158}]}, "structure": {"cell": {"a": 2.752, "c": 11.566}, "sites": [["W", "1a", 0, 0, 0], ["Fe", "1d", 0.5, 0.5, 0.5], ["Pd", "2g", 0, 0, 0.3464], ["Pd", "2h", 0.5, 0.5, 0.167]], "relaxed_in": "r²SCAN", "starting_structure": "a calculated one from the Alexandria database"}, "ground_state": {"method": "r²SCAN", "program": "dft", "energy_above_hull_meV_per_atom": 35}, "notes_on_the_results": {"notes": ["By their coarse meshes of k-points, the list's energies can be several meV off.", "The magnetic order is undecided, since the lowest states are too close to rank with confidence. One of them has a net moment of 4.0 μB per formula unit, and the values are for another. Spins are parallel out to 11.34 Å, and opposed in all of the Fe–Fe pairs at 11.57 Å and in none at 11.67 Å. The spins form alternating (001) layers, 11.6 Å apart.", "This is the lowest state found from 12 collinear starts. The list's distances and energies, per Fe, are from rougher runs with fewer k-points, on the structure relaxed from parallel spins. With the two compared states relaxed and with the full k-points, this state lies 3.0 meV per Fe below parallel spins. The order that is lowest in the list ends 2.2 meV per Fe above this one. The list leaves out further states, from +79 up."]}}